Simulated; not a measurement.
{"formula": "ZrPt2Ag", "space_group": "P4/mmm", "property": "Bader charges", "method": {"name": "r²SCAN, with Bader's analysis of the density", "program": "our DFT code", "known_error": "In our tests on over 100 crystals, our DFT code's and VASP's mean charges of an element differed by 0.01 e in the median, and by about 0.3 e at most, in perchlorates, where our DFT code's match a calculation with all the electrons."}, "notes": ["A Bader charge is not an oxidation state: in a salt it's usually smaller, and in an alloy it also counts how the atoms share the space.", "Our own script averages the atoms' charges, and gives any maximum of the density on a bond between two like atoms of a non-metal or metalloid to those atoms.", "Electrons between the atoms, as in an electride, count as an atom's unless the density has a maximum there.", "The values leave out spin–orbit coupling."], "structure": {"cell": {"a": 3.466, "c": 5.733}, "sites": [["Zr", "1a", 0, 0, 0], ["Pt", "2h", 0.5, 0.5, 0.2511], ["Ag", "1b", 0, 0, 0.5]], "relaxed_in": "r²SCAN", "starting_structure": "a calculated one from the Alexandria database"}, "values": {"mean_charges_e": {"Zr": 1.92, "Pt": -0.98, "Ag": 0.04}, "mean_basin_volumes_Å3": {"Zr": 12.2, "Pt": 20.6, "Ag": 15.6}}, "ground_state": {"method": "r²SCAN", "program": "our DFT code", "energy_above_hull_meV_per_atom": 75, "magnetic_order": "none"}, "run_times": {"this_property": ["Our DFT code, r²SCAN single point with Bader charges (4 atoms, 3,072 k-points): 38 s on 4 vCPUs (Intel Xeon)."]}}